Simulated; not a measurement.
{"material": "La₀.₅Bi₀.₅ScO₃/PbHfO₃ on PbHf₀.₅Sn₀.₅O₃(001)", "family": "junctions of perovskite oxides", "design": {"substrate": "PbHf0.5Sn0.5O3", "face": "001", "first": "La0.5Bi0.5ScO3", "second": "PbHfO3"}, "junction": "La₀.₅Bi₀.₅ScO₃/PbHfO₃ on PbHf₀.₅Sn₀.₅O₃(001)", "structure": "perovskite", "substrate": "PbHf₀.₅Sn₀.₅O₃", "face": "(001)", "method": {"program": "dft", "version": "0.2.0 for most permittivities and relaxations of superlattices", "settings": "PAW at 520 eV. Each layer is relaxed in r²SCAN as a strained bulk crystal. Its band edges are those of a dielectric-dependent hybrid, which is PBE0 with its share of exact exchange set once to the inverse of the layer's electronic permittivity in r²SCAN. r²SCAN adds the shifts from a finer k-mesh and from spin–orbit coupling. The potentials at the atoms of an r²SCAN superlattice line up the two layers, whose middles are held while the interfaces relax, and the barriers are the mean of its two interfaces'."}, "check_against_measurements": {"summary": "The barrier for holes was compared with five measured junctions (Schafranek et al., 2011; Treske et al., 2015; Baniecki et al., 2017; Kim et al., 2019; Hoffmann et al., 2026), which are too few for a verdict. Two of the five are photoemission values that their authors think 0.3 and 0.4 eV too small, and two more junctions were left out since laboratories disagree. Its mean error was 0.58 eV in a value, more than the measured values' mean size of 0.34 eV, and 0.43 eV in a change between two junctions, which beats predicting no change (0.73 eV) only through one of the five. Two barriers calculated as 1.1 eV were measured as 0.16 and 0.30 eV, and one calculated as −0.54 eV as 0.15 eV. HSE06, which hadn't been chosen beforehand, did better on the same five, with 0.37 eV in a value and 0.16 eV in a change. The barrier for electrons did worse than predicting no change, with a mean error of 1.2 eV on six junctions, whose values were derived from valence offsets and gaps, or from tunnelling fits that their authors call underestimates (Kim et al., 2017 and 2019; Cho et al., 2021). Alloys and the gaps are unchecked.", "properties": {"barrier for holes": {"bar": "missed, with too few cases, an error in a change of 0.43 eV, against a bar of 0.35 and 0.73 for predicting no change, and an error in a value of 0.58 eV, against a bar of 0.17", "least_change_taken_as_resolved": "0.75 eV"}}, "failed": {"barrier for electrons": "an error in a change of 0.83 eV, against a bar of 0.13 and 0.27 for predicting no change"}}, "warnings": "An alloy is one small ordered cell, the interfaces are undoped, and the atoms don't vibrate. Whether a layer could be grown, or would relax its strain, separate or take another structure, is untested. Each bulk layer keeps a centre of inversion, so a ferroelectric is calculated unpolarised. The superlattice's free planes can polarise. In five junctions with a titanate, barring their moves in the plane changed the r²SCAN line-up by up to 0.05 eV. Relaxed in the DFT code's r²SCAN, eleven alloys' lattice constants lay from 0.1% below to 0.8% above the interpolated ones, so an alloy's strains can be out by that much. Two B cations in equal amounts are in rock-salt order, whose gap may be far from a random alloy's. The layers share an AO plane at one interface and a BO₂ plane at the other, and the barriers are the mean of the two. Those planes leave no charge even where the cations' valences differ, so any electron gas is left out.", "definitions": "The barrier for electrons is the second layer's conduction edge less the first's, and that for holes is the first's valence edge less the second's. Of the four methods, the last is the result, and the only one that the check against measurements speaks of. The substrate only sets the lattice in the plane. Strain is positive under tension, against a lattice that in an alloy is interpolated linearly between calculated ones.", "barriers_from_the_first_layer_into_the_second_eV": {"r²SCAN": {"electrons": -0.192, "holes": -0.043}, "HSE06": {"electrons": -0.328, "holes": -0.073}, "dielectric-dependent hybrid": {"electrons": -0.36, "holes": -0.147}, "that hybrid with spin–orbit coupling": {"electrons": -0.112, "holes": -0.14}}, "calculated_alignment": "straddling (type I)", "layers": [{"material": "La₀.₅Bi₀.₅ScO₃", "is_an_ordered_model_of_an_alloy": true, "strains_along_the_cell_vectors_in_the_plane_percent": [1.24, 1.24], "principal_strains_in_the_plane_percent": [1.24, 1.24], "strain_along_the_growth_percent": -0.84, "mean_bonds_A": {"Sc–O": 2.126}, "mean_B_O_B_angles_degrees": {"in the plane": 146.4, "across the plane": 144.7}, "electronic_permittivity_r2scan": 5.32, "share_of_exact_exchange": 0.188, "orbitals_of_the_edges_r2scan": {"valence": {"O 2p": 0.811, "La 5d": 0.007, "La 4f": 0.01, "Bi 6s": 0.151, "Bi 6p": 0.014}, "conduction": {"O 2s": 0.053, "O 2p": 0.159, "Sc 3d": 0.214, "La 5d": 0.02, "La 4f": 0.03, "Bi 6p": 0.51}}, "gap_eV": {"r²SCAN": 3.5, "HSE06": 4.238, "dielectric-dependent hybrid": 4.491, "that hybrid with spin–orbit coupling": 3.853}, "structure_before_relaxing_A": {"symbols": ["O", "O", "O", "O", "O", "O", "O", "O", "O", "O", "O", "O", "Sc", "Sc", "Sc", "Sc", "La", "Bi", "La", "Bi"], "cell": [[5.786, 0.0, 0.0], [0.0, 5.786, 0.0], [0.0, 0.0, 8.022349]], "positions": [[1.30185, 1.59115, -0.200564], [4.19485, 1.30185, 0.200564], [1.59115, 4.48415, -0.200564], [4.48415, 4.19485, 0.200564], [0.289292, 0.0, 2.005587], [2.603708, 2.893, 2.005587], [1.30185, 1.59115, 4.211739], [4.19485, 1.30185, 3.81061], [1.59115, 4.48415, 4.211739], [4.48415, 4.19485, 3.81061], [-0.289292, 0.0, 6.016761], [3.182292, 2.893, 6.016761], [0.0, 0.0, 0.0], [2.893, 2.893, 0.0], [0.0, 0.0, 4.011174], [2.893, 2.893, 4.011174], [2.893, 0.0, 2.005587], [0.0, 2.893, 2.005587], [2.893, 0.0, 6.016761], [0.0, 2.893, 6.016761]]}, "structure_after_relaxing_A": {"symbols": ["O", "O", "O", "O", "O", "O", "O", "O", "O", "O", "O", "O", "Sc", "Sc", "Sc", "Sc", "La", "Bi", "La", "Bi"], "cell": [[5.786, 0.0, 0.0], [0.0, 5.786, 0.0], [0.0, 0.0, 8.013901]], "positions": [[1.148949, 1.751285, 7.521241], [4.001219, 1.122162, 0.349637], [1.784781, 4.663838, 7.664264], [4.637051, 4.034715, 0.492659], [0.562963, 0.201246, 2.003475], [2.235971, 3.059108, 2.003475], [1.148949, 1.751285, 4.49961], [4.001219, 1.122162, 3.657314], [1.784781, 4.663838, 4.356587], [4.637051, 4.034715, 3.514291], [5.223037, -0.201246, 6.010425], [3.550029, 2.726892, 6.010425], [0.0, -0.0, -0.0], [2.893, 2.893, -0.0], [0.0, -0.0, 4.00695], [2.893, 2.893, 4.00695], [2.910989, -0.238383, 2.003475], [-0.063751, 2.713863, 2.003475], [2.875011, 0.238383, 6.010425], [0.063751, 3.072137, 6.010425]]}}, {"material": "PbHfO₃", "is_an_ordered_model_of_an_alloy": false, "strains_along_the_cell_vectors_in_the_plane_percent": [-0.48, -0.48], "principal_strains_in_the_plane_percent": [-0.48, -0.48], "strain_along_the_growth_percent": 0.37, "mean_bonds_A": {"Hf–O": 2.086}, "mean_B_O_B_angles_degrees": {"in the plane": 158.6, "across the plane": 160.1}, "electronic_permittivity_r2scan": 5.77, "share_of_exact_exchange": 0.173, "orbitals_of_the_edges_r2scan": {"valence": {"O 2p": 0.762, "Pb 6s": 0.229}, "conduction": {"O 2s": 0.154, "O 2p": 0.088, "Hf 5s": 0.009, "Hf 6s": 0.008, "Hf 5d": 0.049, "Pb 6p": 0.69}}, "gap_eV": {"r²SCAN": 3.265, "HSE06": 3.837, "dielectric-dependent hybrid": 3.984, "that hybrid with spin–orbit coupling": 3.601}, "structure_before_relaxing_A": {"symbols": ["O", "O", "O", "O", "O", "O", "O", "O", "O", "O", "O", "O", "Hf", "Hf", "Hf", "Hf", "Pb", "Pb", "Pb", "Pb"], "cell": [[5.786, 0.0, 0.0], [0.0, 5.786, 0.0], [0.0, 0.0, 8.24585]], "positions": [[1.30185, 1.59115, -0.206152], [4.19485, 1.30185, 0.206152], [1.59115, 4.48415, -0.206152], [4.48415, 4.19485, 0.206152], [0.289292, 0.0, 2.061463], [2.603708, 2.893, 2.061463], [1.30185, 1.59115, 4.329077], [4.19485, 1.30185, 3.916773], [1.59115, 4.48415, 4.329077], [4.48415, 4.19485, 3.916773], [-0.289292, 0.0, 6.184388], [3.182292, 2.893, 6.184388], [0.0, 0.0, 0.0], [2.893, 2.893, 0.0], [0.0, 0.0, 4.122925], [2.893, 2.893, 4.122925], [2.893, 0.0, 2.061463], [0.0, 2.893, 2.061463], [2.893, 0.0, 6.184388], [0.0, 2.893, 6.184388]]}, "structure_after_relaxing_A": {"symbols": ["O", "O", "O", "O", "O", "O", "O", "O", "O", "O", "O", "O", "Hf", "Hf", "Hf", "Hf", "Pb", "Pb", "Pb", "Pb"], "cell": [[5.786, 0.0, 0.0], [0.0, 5.786, 0.0], [0.0, 0.0, 8.252728]], "positions": [[1.247797, 1.643829, 7.985953], [4.140797, 1.249171, 0.266775], [1.645203, 4.536829, 7.985953], [4.538203, 4.142171, 0.266775], [0.360359, 0.038982, 2.063182], [2.532641, 2.931982, 2.063182], [1.247797, 1.643829, 4.393139], [4.140797, 1.249171, 3.859589], [1.645203, 4.536829, 4.393139], [4.538203, 4.142171, 3.859589], [5.425641, -0.038982, 6.189546], [3.253359, 2.854018, 6.189546], [0.0, 0.0, -0.0], [2.893, 2.893, -0.0], [0.0, -0.0, 4.126364], [2.893, 2.893, 4.126364], [2.913771, -0.071523, 2.063182], [-0.020771, 2.821477, 2.063182], [2.872229, 0.071523, 6.189546], [0.020771, 2.964523, 6.189546]]}}], "superlattice": {"thicknesses_A": {"La₀.₅Bi₀.₅ScO₃": 22.0, "PbHfO₃": 26.8}, "atoms_held": [1, 3, 6, 8, 11, 14, 17, 20, 23, 26, 29, 31, 34, 36, 39, 42, 45, 48, 51, 53, 56, 59, 63, 66, 70, 73, 76, 79, 82, 85, 89, 92, 95, 98, 102, 105, 108, 111, 115, 118], "structure_before_relaxing_A": {"symbols": ["O", "O", "O", "O", "O", "O", "O", "O", "O", "O", "O", "O", "O", "O", "O", "O", "O", "O", "O", "O", "O", "O", "O", "O", "O", "O", "O", "O", "O", "O", "O", "O", "O", "Sc", "Sc", "Sc", "Sc", "Sc", "Sc", "Sc", "Sc", "Sc", "Sc", "Sc", "La", "La", "La", "Bi", "Bi", "Bi", "La", "La", "Bi", "Bi", "Bi", "O", "O", "O", "O", "O", "O", "O", "O", "O", "O", "O", "O", "O", "O", "O", "O", "O", "O", "O", "O", "O", "O", "O", "O", "O", "O", "O", "O", "O", "O", "O", "O", "O", "O", "O", "O", "O", "O", "O", "Hf", "Hf", "Hf", "Hf", "Hf", "Hf", "Hf", "Hf", "Hf", "Hf", "Hf", "Hf", "Hf", "Pb", "Pb", "Pb", "Pb", "Pb", "Pb", "Pb", "Pb", "Pb", "Pb", "Pb", "Pb", "Pb"], "cell": [[5.786, 0.0, 0.0], [0.0, 5.786, 0.0], [0.0, 0.0, 48.859594]], "positions": [[1.148949, 1.751285, 48.366934], [1.148949, 1.751285, 7.521241], [1.148949, 1.751285, 15.535142], [4.001219, 1.122162, 8.363538], [4.001219, 1.122162, 16.377439], [1.784781, 4.663838, 48.509957], [1.784781, 4.663838, 7.664264], [1.784781, 4.663838, 15.678165], [4.637051, 4.034715, 8.50656], [4.637051, 4.034715, 16.520461], [0.562963, 0.201246, 2.003475], [0.562963, 0.201246, 10.017376], [0.562963, 0.201246, 18.031277], [2.235971, 3.059108, 2.003475], [2.235971, 3.059108, 10.017376], [2.235971, 3.059108, 18.031277], [1.148949, 1.751285, 4.49961], [1.148949, 1.751285, 12.513511], [1.148949, 1.751285, 20.527412], [4.001219, 1.122162, 3.657314], [4.001219, 1.122162, 11.671215], [4.001219, 1.122162, 19.685116], [1.784781, 4.663838, 4.356587], [1.784781, 4.663838, 12.370488], [1.784781, 4.663838, 20.384389], [4.637051, 4.034715, 3.514291], [4.637051, 4.034715, 11.528192], [4.637051, 4.034715, 19.542093], [5.223037, 5.584754, 6.010425], [5.223037, 5.584754, 14.024326], [3.550029, 2.726892, 6.010425], [3.550029, 2.726892, 14.024326], [3.550029, 2.726892, 22.038227], [-0.0, -0.0, 0.0], [-0.0, -0.0, 8.013901], [-0.0, -0.0, 16.027802], [2.893, 2.893, 8.013901], [2.893, 2.893, 16.027802], [-0.0, -0.0, 4.00695], [-0.0, -0.0, 12.020851], [-0.0, -0.0, 20.034752], [2.893, 2.893, 4.00695], [2.893, 2.893, 12.020851], [2.893, 2.893, 20.034752], [2.910989, 5.547617, 2.003475], [2.910989, 5.547617, 10.017376], [2.910989, 5.547617, 18.031277], [5.722249, 2.713863, 2.003475], [5.722249, 2.713863, 10.017376], [5.722249, 2.713863, 18.031277], [2.875011, 0.238383, 6.010425], [2.875011, 0.238383, 14.024326], [0.063751, 3.072137, 6.010425], [0.063751, 3.072137, 14.024326], [0.063751, 3.072137, 22.038227], [1.247797, 1.643829, 23.834635], [1.247797, 1.643829, 32.087363], [1.247797, 1.643829, 40.340091], [4.140797, 1.249171, 24.368185], [4.140797, 1.249171, 32.620913], [4.140797, 1.249171, 40.873641], [4.140797, 1.249171, 0.266775], [1.645203, 4.536829, 23.834635], [1.645203, 4.536829, 32.087363], [1.645203, 4.536829, 40.340091], [4.538203, 4.142171, 24.368185], [4.538203, 4.142171, 32.620913], [4.538203, 4.142171, 40.873641], [4.538203, 4.142171, 0.266775], [0.360359, 0.038982, 26.164592], [0.360359, 0.038982, 34.41732], [0.360359, 0.038982, 42.670048], [2.532641, 2.931982, 26.164592], [2.532641, 2.931982, 34.41732], [2.532641, 2.931982, 42.670048], [1.247797, 1.643829, 28.494549], [1.247797, 1.643829, 36.747277], [1.247797, 1.643829, 45.000005], [4.140797, 1.249171, 27.960999], [4.140797, 1.249171, 36.213727], [4.140797, 1.249171, 44.466455], [1.645203, 4.536829, 28.494549], [1.645203, 4.536829, 36.747277], [1.645203, 4.536829, 45.000005], [4.538203, 4.142171, 27.960999], [4.538203, 4.142171, 36.213727], [4.538203, 4.142171, 44.466455], [5.425641, 5.747018, 22.038228], [5.425641, 5.747018, 30.290956], [5.425641, 5.747018, 38.543684], [5.425641, 5.747018, 46.796412], [3.253359, 2.854018, 30.290956], [3.253359, 2.854018, 38.543684], [3.253359, 2.854018, 46.796412], [-0.0, -0.0, 24.10141], [-0.0, -0.0, 32.354138], [-0.0, -0.0, 40.606866], [2.893, 2.893, 24.10141], [2.893, 2.893, 32.354138], [2.893, 2.893, 40.606866], [2.893, 2.893, 0.0], [-0.0, -0.0, 28.227774], [-0.0, -0.0, 36.480502], [-0.0, -0.0, 44.73323], [2.893, 2.893, 28.227774], [2.893, 2.893, 36.480502], [2.893, 2.893, 44.73323], [2.913771, 5.714477, 26.164592], [2.913771, 5.714477, 34.41732], [2.913771, 5.714477, 42.670048], [5.765229, 2.821477, 26.164592], [5.765229, 2.821477, 34.41732], [5.765229, 2.821477, 42.670048], [2.872229, 0.071523, 22.038228], [2.872229, 0.071523, 30.290956], [2.872229, 0.071523, 38.543684], [2.872229, 0.071523, 46.796412], [0.020771, 2.964523, 30.290956], [0.020771, 2.964523, 38.543684], [0.020771, 2.964523, 46.796412]]}, "structure_after_relaxing_A": {"symbols": ["O", "O", "O", "O", "O", "O", "O", "O", "O", "O", "O", "O", "O", "O", "O", "O", "O", "O", "O", "O", "O", "O", "O", "O", "O", "O", "O", "O", "O", "O", "O", "O", "O", "Sc", "Sc", "Sc", "Sc", "Sc", "Sc", "Sc", "Sc", "Sc", "Sc", "Sc", "La", "La", "La", "Bi", "Bi", "Bi", "La", "La", "Bi", "Bi", "Bi", "O", "O", "O", "O", "O", "O", "O", "O", "O", "O", "O", "O", "O", "O", "O", "O", "O", "O", "O", "O", "O", "O", "O", "O", "O", "O", "O", "O", "O", "O", "O", "O", "O", "O", "O", "O", "O", "O", "O", "Hf", "Hf", "Hf", "Hf", "Hf", "Hf", "Hf", "Hf", "Hf", "Hf", "Hf", "Hf", "Hf", "Pb", "Pb", "Pb", "Pb", "Pb", "Pb", "Pb", "Pb", "Pb", "Pb", "Pb", "Pb", "Pb"], "cell": [[5.786, 0.0, 0.0], [0.0, 5.786, 0.0], [0.0, 0.0, 48.859594]], "positions": [[1.114724, 1.810528, 48.712997], [1.148949, 1.751285, 7.521241], [1.120737, 1.775025, 15.555298], [4.001219, 1.122162, 8.363538], [3.972735, 1.120765, 16.353944], [1.762956, 4.666998, 48.681841], [1.784781, 4.663838, 7.664264], [1.757612, 4.673973, 15.691474], [4.637051, 4.034715, 8.50656], [4.559146, 4.108226, 16.557475], [0.520567, 0.290826, 2.027865], [0.562963, 0.201246, 10.017376], [0.539387, 0.28995, 18.014752], [2.304362, 3.009227, 2.011079], [2.235971, 3.059108, 10.017376], [2.279512, 3.046199, 18.034251], [1.129667, 1.767603, 4.471583], [1.148949, 1.751285, 12.513511], [1.012642, 1.870298, 20.288607], [4.011139, 1.145213, 3.667571], [4.001219, 1.122162, 11.671215], [4.025941, 1.155922, 19.629851], [1.764565, 4.673257, 4.336804], [1.784781, 4.663838, 12.370488], [1.739097, 4.662722, 20.292972], [4.542203, 4.124851, 3.552794], [4.637051, 4.034715, 11.528192], [4.720553, 3.982477, 19.797083], [5.221228, 5.631312, 6.030738], [5.223037, 5.584754, 14.024326], [3.544553, 2.714318, 6.020948], [3.550029, 2.726892, 14.024326], [3.424202, 2.958662, 22.068212], [0.007688, -0.074555, -0.022797], [0.0, 0.0, 8.013901], [-0.03578, -0.016646, 16.006539], [2.893, 2.893, 8.013901], [2.92542, 2.909647, 16.025543], [-0.033013, -0.047102, 4.045012], [0.0, 0.0, 12.020851], [0.004765, 0.0676, 20.021347], [2.94616, 2.91753, 4.022704], [2.893, 2.893, 12.020851], [2.837491, 2.839158, 20.049691], [2.947467, 5.54855, 2.055143], [2.910989, 5.547617, 10.017376], [2.912104, 5.543414, 17.999257], [5.851561, 2.497858, 1.935847], [5.722249, 2.713863, 10.017376], [5.839069, 2.603686, 18.094644], [2.873806, 0.232846, 6.006622], [2.875011, 0.238383, 14.024326], [0.076719, 3.030757, 5.998083], [0.063751, 3.072137, 14.024326], [-0.158309, 3.287718, 21.816185], [1.303827, 1.609456, 23.793142], [1.247797, 1.643829, 32.087363], [1.234482, 1.661669, 40.346717], [4.197652, 1.302352, 24.418942], [4.140797, 1.249171, 32.620913], [4.156073, 1.274257, 40.871586], [4.121429, 1.284269, 0.424235], [1.636214, 4.520313, 23.804237], [1.645203, 4.536829, 32.087363], [1.652561, 4.555389, 40.343407], [4.517843, 4.187611, 24.424106], [4.538203, 4.142171, 32.620913], [4.514997, 4.166898, 40.865772], [4.485131, 4.166805, 0.422069], [0.383782, -0.071361, 26.174875], [0.360359, 0.038982, 34.41732], [0.363852, 0.102652, 42.660605], [2.559831, 2.961809, 26.169616], [2.532641, 2.931982, 34.41732], [2.519137, 2.992483, 42.656446], [1.293599, 1.605731, 28.522169], [1.247797, 1.643829, 36.747277], [1.252437, 1.649921, 44.931213], [4.169466, 1.269305, 27.962986], [4.140797, 1.249171, 36.213727], [4.214072, 1.337875, 44.437638], [1.624897, 4.508879, 28.529076], [1.645203, 4.536829, 36.747277], [1.636424, 4.546115, 44.95248], [4.521835, 4.166251, 27.954963], [4.538203, 4.142171, 36.213727], [4.450336, 4.225526, 44.463505], [5.400137, 5.542374, 22.072668], [5.426897, 5.710659, 30.294206], [5.425641, 5.747018, 38.543684], [5.517535, 5.970154, 46.784783], [3.2708, 2.872669, 30.296667], [3.253359, 2.854018, 38.543684], [3.137244, 2.993338, 46.798867], [0.015641, 0.05854, 24.139875], [0.0, 0.0, 32.354138], [-0.008392, -0.011255, 40.600833], [2.872412, 2.889378, 24.122119], [2.893, 2.893, 32.354138], [2.895464, 2.886268, 40.596158], [2.900996, 2.871977, -0.016084], [0.011482, 0.024748, 28.23552], [0.0, 0.0, 36.480502], [-0.016905, -0.048699, 44.72261], [2.887315, 2.891396, 28.234413], [2.893, 2.893, 36.480502], [2.889486, 2.853743, 44.697481], [2.951691, 5.714042, 26.167009], [2.913771, 5.714477, 34.41732], [2.89146, 5.617958, 42.66108], [5.706245, 2.974878, 26.147767], [5.765229, 2.821477, 34.41732], [5.771929, 2.699503, 42.662355], [2.81186, 0.022362, 22.048384], [2.862995, 0.06296, 30.287498], [2.872229, 0.071523, 38.543684], [2.828066, -0.206137, 46.778208], [0.015212, 3.006335, 30.292457], [0.020771, 2.964523, 38.543684], [0.027236, 2.627173, 46.767252]]}}, "run_times": ["r²SCAN relaxation of a strained layer in the DFT code, 4 runs (20 atoms): 38 to 79 s each on 16 vCPUs (AMD EPYC, Intel Xeon).", "r²SCAN bands and permittivity of a strained layer in the DFT code, 2 runs (20 atoms): 141 to 150 s each on 16 vCPUs (Intel Xeon).", "r²SCAN, HSE06, dielectric-dependent hybrid and spin–orbit levels of a strained layer in the DFT code, 2 runs (20 atoms): 150 to 419 s each on 16 vCPUs (AMD EPYC, Intel Xeon).", "r²SCAN relaxation of the superlattice (120 atoms): 417 s on 16 vCPUs (AMD EPYC)."]}